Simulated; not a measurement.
{"formula": "Sr2Ca3Mg", "space_group": "Cmmm", "property": "Bader charges", "method": {"name": "r²SCAN, with Bader's analysis of the density", "program": "our DFT code", "known_error": "In our tests on over 100 crystals, our DFT code's and VASP's mean charges of an element differed by 0.01 e in the median, and by about 0.3 e at most, in perchlorates, where our DFT code's match a calculation with all the electrons."}, "notes": ["Sites are numbered by element in the order of the structure's list, and are given only where an element's atoms differ by 0.05 e or more.", "A Bader charge is not an oxidation state: in a salt it's usually smaller, and in an alloy it also counts how the atoms share the space.", "Our own script averages the atoms' charges, and gives any maximum of the density on a bond between two like atoms of a non-metal or metalloid to those atoms.", "Electrons between the atoms, as in an electride, count as an atom's unless the density has a maximum there."], "structure": {"cell": {"a": 5.861, "b": 17.613, "c": 10.072}, "sites": [["Sr", "2a", 0, 0, 0], ["Sr", "2d", 0, 0, 0.5], ["Sr", "4i", 0, 0.334, 0], ["Ca", "4l", 0, 0.5, 0.2729], ["Ca", "8n", 0, 0.1779, 0.2982], ["Mg", "4j", 0, 0.347, 0.5]], "relaxed_in": "r²SCAN", "starting_structure": "a calculated one from the Alexandria database"}, "values": {"mean_charges_e": {"Sr": 0.76, "Ca": 0.3, "Mg": -2.42}, "charges_of_unlike_sites_e": {"Sr1": 0.95, "Sr2": 0.52, "Sr3": 0.8, "Ca1": 0.08, "Ca2": 0.41}, "mean_basin_volumes_Å3": {"Sr": 35.1, "Ca": 39.4, "Mg": 71.5}}, "ground_state": {"method": "r²SCAN", "program": "our DFT code", "energy_above_hull_meV_per_atom": 59, "magnetic_order": "none"}, "run_times": {"this_property": ["Our DFT code, r²SCAN single point with Bader charges (12 atoms, 192 k-points): 18 s on 16 vCPUs (AMD EPYC)."]}}